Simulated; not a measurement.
{"formula": "Ge4SeS3", "space_group": "Pm", "property": "surface energy and band edges", "of": {"face": "(1 0 -3)", "terminations": ["Ge, with SeS at 0.13 Å beneath it as cut", "GeS, with S at 0.16 Å beneath it as cut"]}, "method": {"name": "r²SCAN+rVV10 on a slab", "program": "dft"}, "notes": ["The cut breaks no bond between nearest neighbours.", "The slab's two sides differ, so its energy and stress are their means, and any pair of numbers is in the order of the terminations.", "The slab is bare and stoichiometric. A learned potential (PET-OMat) chose its cut."], "caution": "Some of these results are doubtful; see the notes after them.", "structure": {"cell": {"a": 4.626, "b": 3.655, "c": 10.96, "beta": 90.07}, "sites": [["Ge", "1a", 0, 0, 0], ["Ge", "1a", 0.4955, 0, 0.3824], ["Ge", "1b", -0.0785, 0.5, 0.4843], ["Ge", "1b", 0.4126, 0.5, 0.8984], ["Se", "1a", 0.7201, 0, 0.8028], ["S", "1a", 0.2169, 0, 0.5641], ["S", "1b", 0.1998, 0.5, 0.3031], ["S", "1b", 0.6994, 0.5, 0.0768]], "relaxed_in": "r²SCAN+rVV10", "starting_structure": "a calculated one from the Open Quantum Materials Database", "slab": {"atoms": 48, "thickness_A": 17.2, "surface_cell": {"a": 3.65, "b": 17.67, "gamma": 90.0}}}, "values": {"mean_surface_energy_J_per_m2": null, "ionisation_energy_eV": null, "electron_affinity_eV": null}, "ground_state": {"method": "r²SCAN+rVV10", "program": "dft", "energy_above_hull_meV_per_atom": 74, "magnetic_order": "none"}, "notes_on_the_results": {"notes": ["As cut, the slab has an electric field inside, from a polar cut or from charge that passes between its sides, and it wasn't relaxed. Another termination of this face needn't have one. Such a field tilts a slab's levels, and makes its energy depend on its thickness. So its figures are unreliable, and none is given as a value.", "The remaining notes are on the crystal's structure and ground state.", "The crystal's relaxation moved far from the starting structure.", "At its size, the gap in r²SCAN+rVV10 is typically 20 to 40% too narrow, by our tests, and can be under half the real one."], "on_the_method": {"known_error": "None applies, since it gives no value."}}, "run_times": {"this_property": ["The learned potential PET-OMat, first guess at the structure, which DFT may not use (8 atoms): 12 s on 4 vCPUs (AMD EPYC).", "The learned potential PET-OMat, screening and relaxations of candidate slabs, 5 runs (at most 128 atoms): from 57 s (1 face) to 2.9 min (13 faces) on 16 vCPUs, summing to 8.4 min.", "r²SCAN+rVV10 single point, 15 runs (cell with vacuum): from 11 s (16 atoms, 56 k-points) to 57 s (48 atoms, 16 k-points) on 16 vCPUs, summing to 8.6 min.", "r²SCAN+rVV10 single point, 10 runs: from 8 s (8 atoms, 20 k-points, cell with vacuum) to 43 s (32 atoms, 5 k-points, cell with vacuum) on 4 vCPUs (AMD EPYC), summing to 3.6 min.", "r²SCAN+rVV10 relaxation in a fixed cell, 8 runs (cell with vacuum): from 7 s (8 atoms, 35 k-points, 4 steps) to 1.7 min (48 atoms, 14 k-points, 6 steps) on 16 vCPUs (AMD EPYC), summing to 5.8 min.", "r²SCAN+rVV10 single point with band energies, 4 runs (cell with vacuum): from 18 s (16 atoms, 56 k-points, bands at 33 k-points) to 1.7 min (48 atoms, 16 k-points, bands at 21 k-points) on 16 vCPUs (AMD EPYC), summing to 4.0 min.", "r²SCAN+rVV10 single point with band energies, 2 runs (8 atoms, bands at 1 k-point): 15 s (96 k-points) and 16 s (120 k-points) on 4 vCPUs (AMD EPYC).", "HSE06 single point with band energies (8 atoms, 96 k-points, bands at 7 k-points): 34 s on 16 vCPUs (AMD EPYC).", "HSE06 single point, 4 runs (cell with vacuum): from 15 s (8 atoms, 20 k-points) to 75 s (32 atoms, 5 k-points) on 16 vCPUs (AMD EPYC), summing to 3.0 min.", "Together these used 8.4 vCPU-hours.", "These runs were for 8 cuts of its faces together."]}}